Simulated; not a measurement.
{"formula": "Sr3Zn2Ga9", "space_group": "Immm", "property": "electric field gradients and quadrupole couplings", "method": {"name": "r²SCAN", "program": "dft", "known_error": "In our tests on 74 crystals, 83 quadrupole couplings of various elements lay typically 10% from the measured ones, and within 25% four times in five, though small ones can be far off."}, "notes": ["The gradients are for atoms at rest. Vzz is the tensor's principal value of largest size. A coupling is the size of eQVzz/h, for the isotope's tabulated quadrupole moment Q (Stone, IAEA, INDC(NDS)-0833, 2021). A site's number counts its element's sites in the structure's order."], "caution": "Some of these results are doubtful; see the notes after them.", "values": {"sites": {"Sr1": {"Vzz_1e21_V_per_m2": 1.41, "asymmetry": 0.61, "isotope": "87Sr", "quadrupole_coupling_size_MHz": 10.4, "highest_NQR_line_MHz": 1.68}, "Sr2": {"Vzz_1e21_V_per_m2": 1.92, "asymmetry": 0.79, "isotope": "87Sr", "quadrupole_coupling_size_MHz": 14.2, "highest_NQR_line_MHz": 2.24}, "Zn": {"Vzz_1e21_V_per_m2": 1.79, "asymmetry": 0.3, "isotope": "67Zn", "quadrupole_coupling_size_MHz": 5.29, "highest_NQR_line_MHz": 1.56}, "Ga1": {"Vzz_1e21_V_per_m2": 2.56, "asymmetry": 0.85, "Vzz_axis": "along b", "isotope": "69Ga", "quadrupole_coupling_size_MHz": 10.6, "highest_NQR_line_MHz": 5.89}, "Ga2": {"Vzz_1e21_V_per_m2": 5.25, "asymmetry": 0.97, "isotope": "69Ga", "quadrupole_coupling_size_MHz": 21.7, "highest_NQR_line_MHz": 12.4}, "Ga3": {"Vzz_1e21_V_per_m2": -1.5, "asymmetry": 0.37, "Vzz_axis": "along a", "isotope": "69Ga", "quadrupole_coupling_size_MHz": 6.19, "highest_NQR_line_MHz": 3.16}}}, "structure": {"cell": {"a": 4.435, "b": 9.931, "c": 13.15}, "sites": [["Sr", "2a", 0, 0, 0], ["Sr", "4i", 0, 0, 0.3112], ["Zn", "4h", 0, 0.2107, 0.5], ["Ga", "2d", 0.5, 0, 0.5], ["Ga", "8l", 0, 0.2751, 0.1462], ["Ga", "8l", 0, 0.367, 0.3403]], "relaxed_in": "r²SCAN", "starting_structure": "a calculated one from the Alexandria database"}, "ground_state": {"method": "r²SCAN", "program": "dft", "energy_above_hull_meV_per_atom": 85, "magnetic_order": "none"}, "notes_on_the_results": {"notes": ["At Ga1, a coarser mesh of k-points changes the gradient by 5%.", "By Löwdin's projections, Ga1's p orbital along the axis of Vzz holds 0.68 electrons, and the two across it 0.78 each on average; Ga2's p orbital along the axis of Vzz holds 0.64 electrons, and the two across it 0.75 each on average; Ga3's p orbital along the axis of Vzz holds 0.75 electrons, and the two across it 0.76 each on average. These counts move charge from anions to cations, so they compare only between sites with like neighbours, and to about 0.03 electron. In our tests an imbalance of under 0.2 electron followed the gradient poorly.", "At Sr1, Sr2 and Zn, a coarser mesh of k-points may change the gradient by up to a quarter, or by 0.04 × 10²¹ V/m² where it is small.", "Where the asymmetry is near 1, Vzz's sign and axis say little."]}, "run_times": {"this_property": ["r²SCAN single point with electric field gradients, 2 runs (14 atoms): 13 s (324 k-points) and 16 s (675 k-points) on 16 vCPUs (AMD EPYC).", "r²SCAN single point (14 atoms, 324 k-points): 13 s on 16 vCPUs (AMD EPYC).", "Together these used 11 vCPU-minutes."]}}